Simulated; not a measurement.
{"formula": "La3Se4", "space_group": "I-43d", "property": "the elastic constants, and the bulk, shear and Young's moduli, in a hybrid", "method": {"name": "small strains in a hybrid, starting from the crystal as relaxed in HSEsol", "program": "dft", "run_in": "HSEsol", "as_run": ["The DFT code strained the relaxed crystal in HSEsol. Its stresses are corrected for a coarse k-mesh by runs of r²SCAN. r²SCAN has next to no gap there, so that correction is rough."], "in_general": "The crystal is strained slightly along each independent direction, in the hybrid that relaxed it and its own magnetic order. Each cell's atoms are relaxed on a coarse k-mesh, and r²SCAN's change of stress on a fine one corrects for that, except in a magnetic or correlated insulator, or where a strain nearly closes r²SCAN's gap. The moduli are Hill's means at 0 K. The DFT code relaxes the crystal and each strained cell's atoms, and gives the stresses. Our own scripts combine them and fit the constants.", "caveats": ["Those differ slightly, which adds to the error of any difference between the runs, and can by itself fail a check."]}, "caution": "Some of these results are doubtful; see the notes after them.", "structure": {"cell": {"a": 8.966}, "sites": [["La", "12a", 0.375, 0, 0.25], ["Se", "16c", 0.0755, 0.0755, 0.0755]], "relaxed_in": "HSEsol", "starting_structure": "a measured one from the Crystallography Open Database"}, "values": {"bulk_modulus_in_GPa": 78, "shear_modulus_in_GPa": 30, "Young's_modulus_in_GPa": 80}, "notes_on_the_results": {"notes": ["The DFT code strained the relaxed crystal in HSEsol. Its stresses are corrected for a coarse k-mesh by runs of r²SCAN. r²SCAN has next to no gap there, so that correction is rough.", "Elastic constants in GPa (atoms relaxed under strains of about 2%): C₁₁ = 119, C₁₂ = 57.1, C₄₄ = 29.6.", "A polycrystal, by Hill's mean: bulk modulus 77.7 GPa, shear modulus 30.1 GPa, Young's modulus 80.1 GPa, Poisson's ratio 0.33.", "A strain moves atoms by up to 0.07 Å, so a constant may depend on the strain's size.", "With 64 k-points on the coarse mesh in place of 27, the bulk and shear moduli are 77.7 and 30.4 GPa, and single strains' stiffnesses move by up to 2%.", "Held at the hybrid's lattice and not its own, and with its atoms relaxed, r²SCAN gives a bulk modulus of 84.1 GPa and a shear modulus of 33.7 GPa."], "on_the_method": {"caveats": ["With 64 k-points on the coarse mesh in place of 27, the bulk and shear moduli are 77.7 and 30.4 GPa, and single strains' stiffnesses move by up to 2%."]}}, "run_times": {"this_calculation": ["r²SCAN relaxation in a fixed cell for the elastic constants, 3 runs (14 atoms, 8×8×8 k-mesh): from 27 s (3 steps) to 2.9 min (5 steps) on 16 vCPUs (AMD EPYC), summing to 6.2 min.", "HSEsol relaxation in a fixed cell for the elastic constants, 2 runs (14 atoms, 3×3×3 k-mesh): 5.2 min (5 steps) and 6.0 min (6 steps) on 16 vCPUs (AMD EPYC).", "r²SCAN single point for the elastic constants, 4 runs (14 atoms): from 13 s (3×3×3 k-mesh) to 20 s (4×4×4 k-mesh) on 4 vCPUs (Intel Xeon), summing to 66 s.", "r²SCAN single point for the elastic constants, 2 runs (14 atoms, 8×8×8 k-mesh): 25 to 77 s each on 16 vCPUs.", "HSEsol single point for the elastic constants, 2 runs (14 atoms, 4×4×4 k-mesh): 4.5 to 9.1 min each on 16 vCPUs (Intel Xeon).", "Together these used 8.8 vCPU-hours."]}}